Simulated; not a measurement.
{"formula": "GaCrS3", "space_group": "C2/c", "property": "electric field gradients and quadrupole couplings", "method": {"name": "r²SCAN", "program": "dft", "known_error": "In our tests on 74 crystals, none a known magnet or with a U, 83 quadrupole couplings lay typically 10% from the measured ones, but small ones can be far off, and in four salts with nearly degenerate d orbitals Fe's Mössbauer splittings were mostly 1.6 to 3 times too large."}, "notes": ["The gradients are for atoms at rest. Vzz is the tensor's principal value of largest size. A coupling is the size of eQVzz/h, for the isotope's tabulated quadrupole moment Q (Stone, IAEA, INDC(NDS)-0833, 2021). A site's number counts its element's sites in the structure's order.", "The gradients are those of the magnetic state, whose order, uneven filling of the orbitals or slight distortion can give a site a gradient or an asymmetry that the structure's symmetry forbids. Where it makes a site's atoms differ, the largest is given. An NQR line leaves out the hyperfine field of that order, which would split it.", "The remaining notes are on the crystal's structure and ground state.", "r²SCAN can choose the wrong magnetic order, or give one to a crystal that really has none."], "caution": "Some of these results are doubtful; see the notes after them.", "values": {"sites": {"Ga": {"Vzz_1e21_V_per_m2": 4.14, "asymmetry": 0.71, "Vzz_axis": "at 66° to its shortest bond (to S)", "isotope": "69Ga", "quadrupole_coupling_size_MHz": 17.1, "highest_NQR_line_MHz": 9.24}, "Cr1": {"Vzz_1e21_V_per_m2": 1.56, "asymmetry": 0.07, "isotope": "53Cr", "quadrupole_coupling_size_MHz": 5.65, "highest_NQR_line_MHz": 2.83}, "Cr2": {"Vzz_1e21_V_per_m2": -2.27, "asymmetry": 0.15, "isotope": "53Cr", "quadrupole_coupling_size_MHz": 8.23, "highest_NQR_line_MHz": 4.13}, "S1": {"Vzz_1e21_V_per_m2": 5.56, "asymmetry": 0.14, "isotope": "33S", "quadrupole_coupling_size_MHz": 9.33, "highest_NQR_line_MHz": 4.68}, "S2": {"Vzz_1e21_V_per_m2": 9.61, "asymmetry": 0.95, "isotope": "33S", "quadrupole_coupling_size_MHz": 16.1, "highest_NQR_line_MHz": 9.21}, "S3": {"Vzz_1e21_V_per_m2": -15.1, "asymmetry": 0.27, "isotope": "33S", "quadrupole_coupling_size_MHz": 25.3, "highest_NQR_line_MHz": 12.8}}}, "structure": {"cell": {"a": 11.558, "b": 10.629, "c": 6.221, "beta": 100.23}, "sites": [["Ga", "8f", 0.1822, 0.0939, 0.2981], ["Cr", "4e", 0, 0.4107, 0.25], ["Cr", "4e", 0, 0.7571, 0.25], ["S", "8f", 0.1097, 0.4129, 0.6215], ["S", "8f", 0.122, 0.267, 0.1023], ["S", "8f", 0.1273, 0.0899, 0.6276]], "relaxed_in": "r²SCAN", "starting_structure": "a calculated one from the Alexandria database"}, "ground_state": {"method": "r²SCAN", "program": "dft", "energy_above_hull_meV_per_atom": 43, "magnetic_order": "antiferromagnetic"}, "notes_on_the_results": {"notes": ["By Löwdin's projections, Ga's p orbital along the axis of Vzz holds 0.55 electrons, and the two across it 0.56 each on average. These counts move charge from anions to cations, so they compare only between sites with like neighbours, and to about 0.03 electron. In our tests an imbalance of under 0.2 electron followed the gradient poorly.", "Where the asymmetry is near 1, Vzz's sign and axis say little.", "The remaining notes are on the crystal's structure and ground state.", "The crystal lies 43 meV per atom above another structure of this formula, one built by analogy with a form of GaCrSe₃, in space group Pnma.", "Without a U, the gap in r²SCAN of a compound with moments on an open d shell can be several times too narrow."]}, "run_times": {"this_property": ["r²SCAN single point with electric field gradients (40 atoms, 64 k-points, spin-polarised): 85 s on 16 vCPUs (AMD EPYC).", "r²SCAN single point (40 atoms, 64 k-points, spin-polarised): 2.0 min on 16 vCPUs (AMD EPYC).", "Together these used 55 vCPU-minutes."]}}